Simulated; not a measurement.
{"material": "amorphous Si₆₂B₃₁Al₇ oxide", "family": "silicate glasses and oxynitrides", "design": {"base": "Si", "second": "B", "second_percent": 31, "third": "Al", "third_percent": 7, "fourth": null, "fourth_percent": 0, "nitrogen": 0}, "nominal_atomic_percent": {"Al": 2.49, "B": 11.03, "O": 64.41, "Si": 22.06}, "method": "The learned potential PET-MAD-S 1.6 cooled 6 melts of about 101 atoms (starting temperature 4300 to 4500 K) at 120 K/ps, with its pressure corrected to DFT's, to 45% of their starting temperature, and then to 300 K in a few ps. r²SCAN+rVV10 then relaxed each glass's atoms and volume at 0 K. Springs kept the hot anions from pairing. So fast a quench leaves more disorder than a real glass has, and the composition may really crystallise or unmix. VASP then calculated the cells in r²SCAN+rVV10 at one k-point, without spin. A learned potential proposes how the ions follow a strain or a field, and directions in which it slides are pinned. That can leave one cell's modulus a fifth too high. The moduli are Voigt's averages, an upper bound. Neighbours are counted within 1.32 times the cation's usual distance to its three nearest anions, and their means are over the cations. The mean bond length averages each kind of bond's median. The formation energy is from the elements' crystals and molecules, with no correction. The electrons' responses are plain r²SCAN's. The spectrum is of independent electrons on a finer mesh, with the empty bands raised by HSE06's shift. Tauc's line is fitted where α is 30,000 to 200,000 per cm, and no gap is given where it ends well below the cells' lowest transitions. The index is at 633 nm, from ε∞ in a finite field, with that spectrum's dispersion.", "check_against_measurements": {"summary": "Against measurements on dense films and bulk glasses of oxides and oxynitrides, this method's mean error, and its root-mean-square error in a change, were: density 1% low and 5% (45 cases); Young's modulus 18% low and 21% (29 cases); index 1% high and 3% (34 cases); dielectric constant κ 3% low and 37% (76 cases); Tauc gap 13% low and 23% (31 cases, and 1 with no value). Over amorphous materials of all sorts, they were 1% high and 2% for 50 bond lengths, and 1% high and 13% for 53 coordination numbers. No formation energy or thermal conductivity was compared.", "properties": {"density": {"bar": "met", "least_change_taken_as_resolved": "12%"}, "Young's modulus": {"bar": "missed, with an error in a change of 21% (23% among films), against a bar of 11% and 64% for predicting no change", "least_change_taken_as_resolved": "26%"}, "refractive index": {"bar": "missed, with an error in a change of 4.1% among films, against a bar of 3.5% and 19% for predicting no change", "least_change_taken_as_resolved": "7%"}, "dielectric constant κ": {"bar": "missed, with an error in a change of 37% (45% among films), against a bar of 15% and 90% for predicting no change", "least_change_taken_as_resolved": "57%"}, "Tauc gap": {"bar": "missed, with an error in a change of 23%, against a bar of 9% and 39% for predicting no change", "least_change_taken_as_resolved": "26%"}, "mean bond length": {"bar": "missed, with an error in a change of 2.7% among films, against a bar of 2% and 22% for predicting no change", "least_change_taken_as_resolved": "4%"}, "mean coordination number": {"bar": "missed, with an error in a change of 13% (15% among films), against a bar of 10% and 69% for predicting no change", "least_change_taken_as_resolved": "17%"}}}, "density_g_per_cm3": {"mean": 2.172, "standard_error": 0.041, "cells": 6}, "youngs_modulus_gpa": {"mean": 55.088, "standard_error": 3.022, "cells": 6}, "refractive_index": {"mean": 1.464, "standard_error": 0.009, "cells": 4}, "static_dielectric_constant": {"mean": 3.806, "standard_error": 0.095, "cells": 4}, "tauc_gap_ev": {"mean": 7.892, "standard_error": 0.088, "cells": 4}, "mean_coordination": {"mean": 3.693, "standard_error": 0.004, "cells": 6}, "mean_bond_length_angstrom": {"mean": 1.562, "standard_error": 0.002, "cells": 6}, "formation_energy_ev_per_atom": {"mean": -2.847, "standard_error": 0.004, "cells": 6}, "neighbours": {"Al": {"O": {"number": 3.867, "median_distance_angstrom": 1.721}}, "B": {"O": {"number": 3.045, "median_distance_angstrom": 1.369}}, "O": {"Al": {"number": 0.149, "median_distance_angstrom": 1.721}, "B": {"number": 0.524, "median_distance_angstrom": 1.369}, "Si": {"number": 1.368, "median_distance_angstrom": 1.618}}, "Si": {"O": {"number": 4.0, "median_distance_angstrom": 1.618}}}, "spectrum": {"note": "Near and below the gap it includes the defect states that so fast a quench leaves.", "photon_energy_ev": [6.9, 7.4, 7.9, 8.4, 8.9, 9.4, 9.9, 10.4, 10.9], "epsilon_2": [0.001, 0.009, 0.037, 0.106, 0.268, 0.603, 1.054, 1.376, 1.562]}, "notes_on_the_results": {"remarks": ["HSE06's highest filled and lowest empty levels at Γ, which may be a defect's, lie 6.43, 7.01, 7.04, 6.98 eV apart in the cells. It puts the six levels on each side of the gap 1.15 eV further apart, on average, than r²SCAN does.", "Tauc's line is fitted to the cells' mean r²SCAN spectrum of independent electrons, raised by that much, where α is 30,000 to 200,000 cm⁻¹. α first reaches 10,000 cm⁻¹ at 8.00 eV and 100,000 cm⁻¹ at 9.20 eV.", "The cells' own indices are 1.457, 1.455, 1.454, 1.491, and those cells' mean density is 2.124 g/cm³."]}, "run_times": ["melt and quench on the learned potential PET-MAD-S 1.6 (with VASP's single points, to correct its pressure), 6 runs (96 to 104 atoms): 6,424 to 7,349 s each on 4 vCPUs (AMD EPYC).", "r²SCAN+rVV10 relaxation in VASP, 6 runs (96 to 104 atoms): 205 to 749 s each on 16 vCPUs (AMD EPYC, Intel Xeon).", "r²SCAN response to a field in VASP, 4 runs (96 to 104 atoms): 765 to 1,989 s each on 16 vCPUs (AMD EPYC, Intel Xeon).", "r²SCAN response to a field in VASP (again, by damped steps, as the Born charges had missed their sum rule), 3 runs (96 to 104 atoms): 1,339 to 2,647 s each on 16 vCPUs (AMD EPYC).", "r²SCAN+rVV10 force constants in VASP, 4 runs (96 to 104 atoms): 417 to 549 s each on 16 vCPUs (AMD EPYC, Intel Xeon).", "r²SCAN+rVV10 elastic constants in VASP, 6 runs (96 to 104 atoms): 578 to 1,846 s each on 16 vCPUs (AMD EPYC, Intel Xeon).", "HSE06 levels in VASP, 4 runs (96 to 104 atoms): 119 to 214 s each on 16 vCPUs (AMD EPYC, Intel Xeon).", "r²SCAN optical spectrum in VASP, 4 runs (96 to 104 atoms): 391 to 707 s each on 16 vCPUs (AMD EPYC, Intel Xeon)."]}